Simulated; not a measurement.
{"material": "amorphous C₉₄Si₆ at 2.103 g/cm³", "nominal_atomic_percent": {"C": 94.0, "Si": 6.0}, "how_its_cells_were_made": "Learned potentials (NEPs) cooled 6 melts of about 100 atoms (starting temperature 4600 to 4900 K) at 160 to 680 K/ps, at the stated density. Of several coolings of each, the amorphous one of lowest energy was annealed by the learned potential PET-MAD. The amorphous ones were 5 from NEP89. VASP, in r²SCAN+rVV10 without spin, then relaxed each glass's atoms at 0 K. Springs hindered gas molecules from forming while it was hot. The density is an input. So fast a quench leaves far more dangling bonds than a real film has, and the composition may really crystallise or unmix.", "remarks": ["Some of these results are doubtful; see the notes after them."], "cell": "Number 5 of 5. One cell's values scatter about the glass's.", "atoms_in_the_cell": {"C": 94, "Si": 6}, "structure": {"method": "A learned potential's quench, last relaxed in r²SCAN+rVV10 by our DFT code.", "cubic_cell_side_angstrom": 10.081, "positions_angstrom": {"C": [[5.08, 3.4, 6.65], [7.43, 0.44, 4.32], [8.58, 8.05, 1.19], [8.0, 4.0, 8.74], [5.51, 7.93, 9.25], [3.42, 7.56, 0.43], [3.34, 9.86, 3.78], [4.28, 8.44, 9.86], [1.22, 4.67, 9.3], [6.51, 7.39, 2.31], [5.73, 4.49, 4.48], [9.21, 3.86, 5.2], [8.89, 9.04, 7.27], [4.88, 4.72, 7.2], [3.73, 6.15, 0.64], [9.12, 4.74, 1.26], [4.37, 9.88, 4.77], [9.04, 8.79, 8.62], [0.18, 6.72, 4.2], [5.62, 7.81, 7.83], [9.57, 8.36, 2.49], [4.18, 5.05, 8.46], [8.46, 9.53, 0.81], [5.89, 5.68, 5.3], [7.83, 1.09, 7.52], [4.56, 2.2, 4.57], [3.23, 5.94, 3.2], [3.62, 2.22, 3.55], [9.69, 7.57, 8.98], [1.82, 9.47, 0.83], [1.89, 4.48, 4.72], [5.39, 3.27, 5.18], [4.51, 1.9, 8.74], [7.16, 7.48, 1.06], [1.53, 5.39, 5.77], [6.48, 8.55, 3.23], [3.52, 5.55, 1.89], [3.37, 5.07, 7.42], [0.06, 7.08, 6.62], [2.93, 8.51, 3.53], [9.36, 8.16, 6.29], [2.03, 5.31, 7.09], [1.36, 3.68, 10.08], [8.25, 3.66, 1.13], [7.87, 3.2, 9.9], [3.05, 7.28, 3.57], [9.55, 7.94, 3.91], [6.22, 4.71, 3.17], [4.17, 5.08, 9.87], [8.24, 0.03, 6.69], [7.15, 1.46, 1.28], [4.89, 2.28, 7.39], [2.78, 0.31, 0.28], [4.69, 1.02, 5.3], [9.85, 4.86, 2.53], [7.62, 2.28, 6.83], [7.5, 0.21, 1.71], [0.36, 6.03, 2.9], [4.54, 0.49, 8.75], [8.41, 9.75, 9.47], [1.63, 2.54, 0.74], [2.85, 1.06, 3.27], [3.91, 9.79, 9.73], [7.19, 6.41, 8.76], [4.88, 10.05, 7.46], [8.65, 4.13, 6.27], [2.94, 4.64, 3.85], [1.12, 5.58, 8.24], [2.19, 8.11, 0.9], [5.1, 8.76, 6.88], [3.87, 2.53, 9.86], [9.02, 8.63, 5.01], [7.11, 9.78, 3.06], [7.95, 3.56, 7.37], [5.85, 5.7, 6.65], [8.21, 9.85, 5.23], [3.33, 3.55, 2.97], [5.11, 8.77, 5.43], [4.08, 3.81, 0.43], [3.68, 4.11, 1.77], [6.17, 6.7, 4.43], [0.26, 6.75, 8.01], [6.42, 6.65, 7.6], [5.94, 8.05, 4.51], [6.64, 7.25, 9.84], [7.54, 1.82, 10.01], [0.51, 6.33, 5.51], [5.0, 1.07, 6.66], [9.46, 7.09, 0.28], [7.88, 0.87, 8.97], [6.33, 6.21, 3.08], [2.76, 1.75, 0.28], [8.91, 5.68, 0.23], [8.08, 5.38, 9.18]], "Si": [[1.19, 1.8, 2.5], [7.22, 2.25, 4.87], [7.15, 3.09, 2.5], [0.36, 3.64, 3.87], [0.15, 9.94, 1.73], [0.72, 7.25, 1.58]]}}, "density": {"method": "It's an input.", "g_per_cm3": 2.1}, "pressure": {"method": "The static pressure at that density, in r²SCAN+rVV10 by our DFT code.", "known_error": "It was within 1.5 GPa of VASP's in 19 films. It depends on the quench, and isn't a prediction of a deposited film's stress.", "gpa": -0.5}, "thermal_conductivity": {"method": "Calculated by the harmonic theory of Allen and Feldman, in r²SCAN+rVV10 without spin, by our plane-wave PAW DFT code. That relaxed the cell's atoms again at its volume, to 0.003 eV/Å, and found its force constants by perturbation theory, at 500 eV and the k-point (¼, ¼, ¼). They were interpolated to 4×4×4 wavevectors. The long-ranged forces of the Born charges are left out in this cell, where the filled and empty levels at that k-point, which may be a defect's, lie within 0.5 eV, and the levels there are smeared by 0.05 eV. A mode's diffusivity sums its couplings to the others by the heat flux, and we gave that sum's delta function a Gaussian's standard deviation of 2.5 meV, which is four spacings of the lower half of the modes. The modes have Bose–Einstein statistics, and the structure is frozen at every temperature. Anharmonicity, the long free paths of sound waves, any electrons' heat and a film's interfaces are left out.", "known_error": "It failed its check, and can read far too low. For 17 films of silicon nitride, silicon and carbon at room temperature, it gave a median 0.7 of the measured value, and 0.4 to 1.0 for eight in ten. It told them apart no better than one constant does. Hydrogenated silicon came out at a third of the measured value, and a bulk diamond-like carbon at under a tenth. Three carbon films read 0.8 to 1.5 at room temperature, and 0.4 to 0.9 at 100 K.", "cautions": ["Some of these results are doubtful; see the notes after them."], "at_300_k_w_per_m_k": 1.57, "along_x_y_and_z_at_300_k_w_per_m_k": [0.63, 2.11, 1.97], "by_temperature_w_per_m_k": {"100 K": 0.449, "150 K": 0.78, "200 K": 1.09, "250 K": 1.35, "300 K": 1.57, "400 K": 1.9, "500 K": 2.12, "600 K": 2.27}, "notes_on_the_results": {"cautions": ["In this cell, halving or doubling the Gaussian changes the value at 100 K by 12%."]}}, "notes_on_the_results": {"remarks": ["1 of the 6 melts ended with crystallites or stacked layers, and is left out."]}, "run_times": ["r²SCAN+rVV10 relaxation, perturbation theory and Allen–Feldman sums in our DFT code (100 atoms): 469 s on 16 vCPUs (AMD EPYC)."]}